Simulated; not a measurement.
{"formula": "Sr2HfSnO6", "space_group": "Fm-3m", "property": "electric field gradients and quadrupole couplings", "method": {"name": "r²SCAN", "program": "dft", "known_error": "In our tests on 74 crystals, 83 quadrupole couplings of various elements lay typically 10% from the measured ones, and within 25% four times in five, though small ones can be far off."}, "notes": ["The gradients are for atoms at rest. Vzz is the tensor's principal value of largest size. A coupling is the size of eQVzz/h, for the isotope's tabulated quadrupole moment Q (Stone, IAEA, INDC(NDS)-0833, 2021).", "Spin–orbit coupling is left out, which can move the gradients at and beside Hf and Sn. In our tests it moved some heavy elements' by next to nothing, and Bi's in Bi₂Se₃ by over half.", "The remaining notes are on the crystal's structure and ground state.", "The gap in r²SCAN is typically 20 to 30% too narrow, by our tests."], "values": {"sites": {"Sr": {"Vzz_1e21_V_per_m2": 0.0}, "Hf": {"Vzz_1e21_V_per_m2": 0.0}, "Sn": {"Vzz_1e21_V_per_m2": 0.0}, "O": {"Vzz_1e21_V_per_m2": 3.76, "asymmetry": 0.0, "Vzz_axis": "along ⟨100⟩ (along its bonds to Hf and Sn)", "isotope": "17O", "quadrupole_coupling_size_MHz": 2.33, "highest_NQR_line_MHz": 0.698}}}, "structure": {"cell": {"a": 8.175}, "sites": [["Sr", "8c", 0.25, 0.25, 0.25], ["Hf", "4a", 0, 0, 0], ["Sn", "4b", 0.5, 0.5, 0.5], ["O", "24e", 0.251, 0, 0]], "relaxed_in": "r²SCAN", "starting_structure": "a calculated one from the Alexandria database"}, "ground_state": {"method": "r²SCAN", "program": "dft", "energy_above_hull_meV_per_atom": 29, "magnetic_order": "none"}, "notes_on_the_results": {"notes": ["Among the atoms of O, Vzz lies along 3 different directions.", "By Löwdin's projections, O's p orbital along the axis of Vzz holds 1.60 electrons, and the two across it 1.73 each on average. These counts move charge from anions to cations, so they compare only between sites with like neighbours, and to about 0.03 electron. In our tests an imbalance of under 0.2 electron followed the gradient poorly.", "The remaining notes are on the crystal's structure and ground state.", "The crystal lies 29 meV per atom above another structure of this formula, one from Alexandria in space group P2_1/c."]}, "run_times": {"this_property": ["r²SCAN single point with electric field gradients (10 atoms, 7×7×7 k-mesh): 5 s on 4 vCPUs (AMD EPYC).", "r²SCAN single point (10 atoms, 7×7×7 k-mesh): 6 s on 4 vCPUs (AMD EPYC).", "Together these used 44 vCPU-seconds."]}}